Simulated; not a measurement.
{"formula": "Ca4PtGe3", "space_group": "Pmm2", "property": "relaxed structure and formation energy", "method": {"name": "r²SCAN", "program": "dft", "known_error": "On alloys and other crystals with few anions or none in our tests, it missed measured formation enthalpies by 0.05 eV per atom and volumes by 1.5% on average. Its competing phases and elements may have used any of our builds. Put on one zero, their energies agreed within 0.13 meV per atom in nine of ten, but about one magnetic run in fifty ended in another state."}, "notes": ["A learned potential took the relaxation's first steps, and DFT finished it. No distortion of lower symmetry was looked for, except any that an order of spins or orbitals brings, so the crystal may be unstable against one.", "The values with spin–orbit coupling rest on a further run, with no atom moved. All the others leave it out.", "The hull is built from a list of measured and predicted phases of these elements, in the same method. Most of those were relaxed by a learned potential and then loosely by DFT, which in a few left the potential's cell as it was.", "In our tests the cohesive energies of 22 transition metals missed by 0.4 eV per atom on average, and a compound carries its elements' errors in proportion.", "The states at the Fermi level are averaged over about 0.1 eV.", "A label such as Ca1 counts that element's sites, in the structure's order.", "The formation energy is relative to fcc Ca, fcc Pt and diamond Ge.", "Our list of phases has no other structure of this formula, so none was compared."], "values": {"formation_energy_eV_per_atom": -0.796, "energy_above_hull_meV_per_atom": 54, "cohesive_energy_eV_per_atom": 4.0, "band_gap_eV": 0.0, "states_at_fermi_level_per_eV_per_atom": 0.54, "unenhanced_sommerfeld_coefficient_mJ_per_K2_per_mol_of_atoms": 1.27, "density_g_per_cm3": 4.83, "volume_Å3_per_atom": 24.64, "magnetic_order": "none", "formation_energy_with_spin_orbit_eV_per_atom": -0.792, "band_gap_with_spin_orbit_eV": 0.0, "states_at_fermi_level_with_spin_orbit_per_eV_per_atom": 0.49, "dimensions_of_bonding": 3, "is_polar": true, "nearest_neighbours_Å": {"Pt–Ge": 2.47, "Ge–Ge": 2.58, "Ca–Ge": 3.08, "Ca–Pt": 3.09}, "neighbours": {"Ca1": "1 Pt at 3.09 Å, 6 Ge (4 at 3.15 and 2 at 3.30 Å) and 6 Ca (2 at 3.69 and 4 at 3.81 Å)", "Ca2": "5 Ge (1 at 3.08 and 4 at 3.13 Å), 2 Pt at 3.11 Å and 6 Ca (2 at 3.56 and 4 at 3.88 Å)", "Ca3": "7 Ge (4 at 3.12, 1 at 3.13 and 2 at 3.21 Å) and 6 Ca (2 at 3.69 and 4 at 3.88 Å)", "Ca4": "3 Ge (1 at 3.10 and 2 at 3.15 Å), 4 Pt at 3.15 Å and 6 Ca (2 at 3.56 and 4 at 3.81 Å)", "Pt": "2 Ge at 2.47 Å (111° apart) and 7 Ca (1 at 3.09, 2 at 3.11 and 4 at 3.15 Å)", "Ge1 and Ge3": "2 Ge at 2.58 Å (104° apart) and 7 Ca at 3.08 to 3.30 Å", "Ge2": "2 Pt at 2.47 Å (111° apart) and 7 Ca (5 at 3.13 and 2 at 3.15 Å)"}, "lowest_mixture_of_other_formulas": [{"formula": "Ca3Pt2Ge2", "space_group": "Pbcm", "share_of_atoms": 0.438, "formation_energy_eV_per_atom": -0.984, "structure_is_from": "Alexandria"}, {"formula": "CaGe", "space_group": "Cmcm", "share_of_atoms": 0.375, "formation_energy_eV_per_atom": -0.757, "structure_is_from": "the Materials Project"}, {"formula": "Ca2Ge", "space_group": "Pnma", "share_of_atoms": 0.188, "formation_energy_eV_per_atom": -0.723, "structure_is_from": "the Materials Project"}], "energy_above_that_mixture_meV_per_atom": 54}, "structure": {"cell": {"a": 4.068, "b": 4.528, "c": 10.699}, "sites": [["Ca", "1a", 0, 0, 0], ["Ca", "1b", 0, 0.5, 0.4879], ["Ca", "1c", 0.5, 0, 0.7125], ["Ca", "1d", 0.5, 0.5, 0.2145], ["Pt", "1a", 0, 0, 0.2889], ["Ge", "1b", 0, 0.5, 0.7756], ["Ge", "1c", 0.5, 0, 0.4197], ["Ge", "1d", 0.5, 0.5, 0.9246]], "relaxed_in": "r²SCAN", "before_relaxation": {"source": "a calculated one from the Alexandria database", "space_group": "Pmm2", "cell": {"a": 4.085, "b": 4.541, "c": 10.802}, "sites": [["Ca", "1a", 0, 0, 0], ["Ca", "1b", 0, 0.5, 0.4887], ["Ca", "1c", 0.5, 0, 0.712], ["Ca", "1d", 0.5, 0.5, 0.2135], ["Pt", "1a", 0, 0, 0.2871], ["Ge", "1b", 0, 0.5, 0.7753], ["Ge", "1c", 0.5, 0, 0.4215], ["Ge", "1d", 0.5, 0.5, 0.9249]]}}, "notes_on_the_results": {"notes": ["No lower state came from starting with parallel or opposed spins."]}, "run_times": {"relaxation_and_ground_state": ["The learned potential PET-MAD, first guess at the structure, which DFT may not use (8 atoms): 13 s on 4 vCPUs (AMD EPYC).", "r²SCAN single point, 9 runs (8 atoms): from 14 s (168 k-points, light settings) to 38 s (168 k-points, spin-polarised, light settings) on 4 vCPUs (AMD EPYC), summing to 4.0 min.", "r²SCAN single point, 2 runs (16 atoms, spin-polarised, light settings): 19 s (84 k-points) and 42 s (96 k-points) on 16 vCPUs (AMD EPYC).", "r²SCAN relaxation (8 atoms, 196 k-points, 6 steps): 17 s on 16 vCPUs (AMD EPYC).", "r²SCAN single point with band energies (8 atoms, 240 k-points, bands at 219 k-points): 17 s on 16 vCPUs (AMD EPYC).", "r²SCAN single point with density of states (8 atoms, 147 k-points, 1,176-point k-mesh for the density of states): 11 s on 16 vCPUs (AMD EPYC).", "r²SCAN+SOC single point with density of states (8 atoms, 147 k-points, 1,176-point k-mesh for the density of states): 51 s on 16 vCPUs (AMD EPYC).", "Together these used 59 vCPU-minutes."]}}